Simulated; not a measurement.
{"reaction": "Mn(dmae)2 → Mn(dmae) + dmae", "what": "Loss of dmae from bis(2-dimethylaminoethoxo)manganese as a radical, in the gas", "ligands": {"dmae": "2-dimethylaminoethoxo"}, "about": "Each species is calculated as one uncharged molecule in vacuum, in its lowest form found, whatever its form in a real solid, liquid or vapour. Molecules are chosen to fill series, and some have never been made.", "series": ["Loss of dmae from M(dmae)2 as a radical, in the gas", "Loss of X from MnX2 as a radical, in the gas"], "method": {"program": "The DFT code, in Gaussian basis sets, with all electrons and scalar relativity (X2C).", "structures": "Shapes, conformers and spins were searched with the learned potential OrbMol-v2. The lowest few of each spin were then relaxed in PBE0-D3(BJ), which also gave the harmonic vibrations. That used x2c-TZVPPall on C and H, and the energies' basis on other atoms.", "energies": "Single points on those structures, each with a search for lower electronic states, in x2c-TZVPPall (quadruple zeta from K on) with added diffuse functions, and with no counterpoise correction. Open shells are unrestricted, and so is a singlet where that lowers it. Each species has the spin that is lowest in ωB97M-V, which is the main method. ωB97M(2) is a double hybrid. Its second-order term can fail badly for a partly filled d shell, above all in the first row.", "thermal_terms": "An ideal gas at 1 bar, of rigid rotors with PBE0-D3(BJ)'s unscaled harmonic vibrations. The entropy of modes under about 100 cm⁻¹ is damped by Grimme's formula. Only one conformer counts, so entropies and free energies of floppy molecules are rough. All the methods share these terms, and the spin–orbit shift.", "charges_and_bond_orders": "Intrinsic charges and spin populations come from the DFT code's own form of intrinsic atomic orbitals, and bond orders are Wiberg–Mayer indices in similar orbitals.", "spin_orbit_coupling": "Only degenerate radicals' first-order lowering is counted, from their PBE0 orbitals, or for a free atom from the DFT code's built-in PBE atom."}, "check_against_measurements": "This reaction counts as unchecked, as the check had too few cases like it. On 30 measured transition metals' bond enthalpies (nearly all to F, Cl or methyl, and none of them to Zr or Hf), ωB97M-V is off by a mean of 18 kJ/mol (4.8%), and passes the marks that were set beforehand.", "check_of_the_search": "Of 139 random reactions that were searched again, with 2.5 times the effort and other random starts, 0 of 263 species and 2 of 32 saddles came out over 4 kJ/mol lower. The largest fall in a barrier was 41 kJ/mol (13%). The reaction enthalpies moved by a mean of 0.1 kJ/mol (0.04%). That leaves out 1 whose repeat hadn't ended.", "doubts": ["Some of these results are doubtful; see the notes after them."], "products_less_reactants": {"enthalpy_at_298_K_kJ_per_mol": {"ωB97M-V": 436.7, "PBE0-D3(BJ)": 400.1, "r²SCAN-D4": 386.0, "ωB97M(2)": 427.5}, "agreement": "The 4 values agree on its sign. They span 51 kJ/mol, or 12% of ωB97M-V's.", "its_parts_kJ_per_mol": {"ωB97M-V electronic energy": 446.7, "spin–orbit shift": 0.0, "PBE0-D3(BJ) zero-point energy": -10.2, "heating to 298 K": 0.2}, "PBE0-D3(BJ)_entropy_at_298_K_J_per_mol_K": 210, "ωB97M-V_Gibbs_energy_at_1_bar_kJ_per_mol": {"298 K": 374, "500 K": 329, "700 K": 284}, "D3(BJ)_dispersion's_part_of_PBE0's_value_kJ_per_mol": 22.6}, "the_broken_bond_in_PBE0-D3(BJ)": {"ligand": "dmae", "binds": "by 2 of its 2 possible donor atoms", "distances_Å": {"Mn–O": 1.913, "Mn–N": 2.313}, "sum_of_those_bonds'_orders": 0.63, "ligand's_intrinsic_charge_e": -0.65, "ligand's_Bader_charge_e": -0.7, "electronic_energy_to_part_the_unrelaxed_fragments_kJ_per_mol": 443, "their_relaxation_afterwards_kJ_per_mol": {"the rest": -1, "the ligand": -32}}, "ceilings_on_the_rate": {"method": "A rough ceiling, as no path was searched: the equilibrium constant, times the rate at which the two products would rejoin if every collision of hard spheres 5 Å across did so, and at most kT/h. A barrier to rejoining, a change of spin or the need to line up makes the real rate lower, perhaps by powers of ten. It's the forward rate alone, in the high-pressure limit, so a small molecule at a reactor's pressure can be far slower, and a surface far faster. The rates aren't checked against measurements, and an error of 10 kJ/mol changes one 8-fold at 300 °C. The methods share their entropies, whose error can be tenfold too, and isn't in the spread.", "200 °C": {"log10_of_the_rate_per_s": {"ωB97M-V": -27.2, "PBE0-D3(BJ)": -23.2, "r²SCAN-D4": -21.6, "ωB97M(2)": -26.2}, "spread_across_methods_in_powers_of_ten": 5.6, "in_ωB97M-V": {"set_by": "the products' parting", "ΔH_kJ_per_mol": 435, "log10_of_the_prefactor_of_exp(−ΔH/RT)_per_s": 20.8}}, "300 °C": {"log10_of_the_rate_per_s": {"ωB97M-V": -18.8, "PBE0-D3(BJ)": -15.5, "r²SCAN-D4": -14.2, "ωB97M(2)": -18.0}, "spread_across_methods_in_powers_of_ten": 4.6, "in_ωB97M-V": {"set_by": "the products' parting", "ΔH_kJ_per_mol": 434, "log10_of_the_prefactor_of_exp(−ΔH/RT)_per_s": 20.8}}, "400 °C": {"log10_of_the_rate_per_s": {"ωB97M-V": -12.8, "PBE0-D3(BJ)": -10.0, "r²SCAN-D4": -8.9, "ωB97M(2)": -12.1}, "spread_across_methods_in_powers_of_ten": 3.9, "in_ωB97M-V": {"set_by": "the products' parting", "ΔH_kJ_per_mol": 433, "log10_of_the_prefactor_of_exp(−ΔH/RT)_per_s": 20.7}}}, "species": [{"species": "Mn(dmae)2", "name": "bis(2-dimethylaminoethoxo)manganese", "formula": "C8H20MnN2O2", "spin": "sextet", "⟨S²⟩_in_ωB97M-V": 8.76, "spins_tried": ["doublet", "quartet", "sextet"], "electronic_energies_of_other_low_spins_over_this_one_kJ_per_mol": {"quartet": {"ωB97M-V": 59.9, "PBE0-D3(BJ)": 73.0, "r²SCAN-D4": 39.4, "ωB97M(2)": 40.6}}, "starts_relaxed": {"by the learned potential": 74, "by DFT, until clearly higher": 5}, "in_PBE0-D3(BJ)": {"bonds_to_the_centre": [{"ligand": "dmae", "count": 2, "binds": "by 2 of its 2 possible donor atoms", "distances_Å": {"Mn–O": 1.913, "Mn–N": 2.313}, "sum_of_those_bonds'_orders": 0.63, "ligand's_intrinsic_charge_e": -0.65}], "angles_degrees": {"N–Mn–N": [114], "N–Mn–O": [82, 107], "O–Mn–O": [165]}, "centre's_charge_e": {"intrinsic": 1.3, "Bader": 1.41}, "centre's_intrinsic_spin_population": 4.75, "dipole_moment_D": 3.75, "highest_filled_level_eV": -5.0, "orbital_gap_eV": 4.63, "zero_point_energy_kJ_per_mol": 757.0, "entropy_at_298_K_J_per_mol_K": 542, "strongest_harmonic_infrared_bands_[cm⁻¹,km/mol]": [[563, 124], [1156, 346], [2920, 229], [2980, 181], [2992, 340]], "atoms_Å": "Mn 0.000 0.000 0.000; O -0.996 -1.507 -0.629; C -1.506 -1.439 -1.906; C -1.839 -0.002 -2.304; N -0.717 0.895 -2.009; C -1.118 2.290 -1.997; C 0.393 0.703 -2.932; H -0.810 -1.869 -2.649; H -2.435 -2.023 -2.003; H -2.133 0.068 -3.363; H -2.684 0.336 -1.697; H -0.278 2.907 -1.675; H -1.942 2.432 -1.296; H -1.449 2.631 -2.989; H 0.110 0.970 -3.960; H 1.233 1.326 -2.622; H 0.714 -0.338 -2.922; O 1.372 1.159 0.658; C 1.156 1.768 1.874; C -0.330 2.019 2.125; N -1.115 0.809 1.858; C -2.529 1.096 1.698; C -0.925 -0.203 2.888; H 1.570 1.175 2.710; H 1.661 2.746 1.932; H -0.513 2.391 3.145; H -0.675 2.782 1.421; H -2.978 1.479 2.625; H -2.668 1.846 0.918; H -3.054 0.186 1.403; H 0.134 -0.440 2.991; H -1.300 0.141 3.863; H -1.456 -1.113 2.604"}}, {"species": "Mn(dmae)", "name": "(2-dimethylaminoethoxo)manganese", "formula": "C4H10MnNO", "spin": "septet", "⟨S²⟩_in_ωB97M-V": 12.003, "spins_tried": ["singlet", "triplet", "quintet", "septet"], "electronic_energies_of_other_low_spins_over_this_one_kJ_per_mol": {"broken-symmetry quintet (a mixture of spins, with ⟨S²⟩ = 6.85 in ωB97M-V)": {"ωB97M-V": 29.0, "PBE0-D3(BJ)": 62.5, "r²SCAN-D4": 73.3, "ωB97M(2)": 61.6}}, "starts_relaxed": {"by the learned potential": 48, "by DFT, until clearly higher": 4}, "in_PBE0-D3(BJ)": {"bonds_to_the_centre": [{"ligand": "dmae", "count": 1, "binds": "by 2 of its 2 possible donor atoms", "distances_Å": {"Mn–O": 1.909, "Mn–N": 2.327}, "sum_of_those_bonds'_orders": 0.64, "ligand's_intrinsic_charge_e": -0.73}], "angles_degrees": {"N–Mn–O": [80]}, "centre's_charge_e": {"intrinsic": 0.73, "Bader": 0.7}, "centre's_intrinsic_spin_population": 5.7, "dipole_moment_D": 4.34, "highest_filled_level_eV": -4.42, "orbital_gap_eV": 3.26, "zero_point_energy_kJ_per_mol": 378.5, "entropy_at_298_K_J_per_mol_K": 397, "strongest_harmonic_infrared_bands_[cm⁻¹,km/mol]": [[526, 90], [1156, 157], [2940, 86], [2989, 97], [3001, 135]], "atoms_Å": "Mn 0.000 0.000 0.000; O 1.417 -1.059 -0.719; C 2.648 -0.486 -0.963; C 2.525 1.025 -1.127; N 1.690 1.599 -0.063; C 2.365 1.553 1.228; C 1.298 2.965 -0.378; H 3.103 -0.880 -1.884; H 3.366 -0.713 -0.157; H 2.020 1.234 -2.074; H 3.511 1.514 -1.154; H 2.618 0.524 1.483; H 1.705 1.950 1.999; H 3.290 2.147 1.216; H 2.171 3.628 -0.452; H 0.635 3.346 0.399; H 0.764 2.986 -1.328"}}, {"species": "dmae", "name": "2-dimethylaminoethoxyl radical", "formula": "C4H10NO", "smiles": "CN(C)CC[O]", "spin": "doublet", "⟨S²⟩_in_ωB97M-V": 0.758}], "notes_on_the_results": {"doubts": ["Without the double hybrid the functionals' values of the reaction energy still span 51 kJ/mol, and no CCSD(T) decides between them."]}, "run_times": ["search over shapes, conformers and spins, with the learned potential OrbMol-v2, 3 runs (16 to 33 atoms): 62 to 512 s each on 4 vCPUs (AMD EPYC).", "PBE0-D3(BJ) relaxations and vibrations, in the DFT code (33 atoms): 2,269 s on 16 vCPUs (AMD EPYC).", "single points in four functionals, with PBE0's charges and bond orders, in the DFT code, 2 runs (33 atoms): 197 to 891 s each on 16 vCPUs (AMD EPYC).", "PBE0-D3(BJ) relaxations and vibrations, in the DFT code (17 atoms): 858 s on 8 vCPUs (AMD EPYC).", "single points in four functionals, with PBE0's charges and bond orders, in the DFT code, 2 runs (17 atoms): 252 to 372 s each on 8 vCPUs (AMD EPYC).", "PBE0-D3(BJ) relaxations and vibrations, in the DFT code (16 atoms): 90 s on 4 vCPUs (AMD EPYC).", "single points in four functionals, with PBE0's charges and bond orders, in the DFT code (16 atoms): 119 s on 4 vCPUs (AMD EPYC).", "PBE0-D3(BJ) single points of the two unrelaxed fragments, in the DFT code (16 atoms): 18 s on 8 vCPUs (AMD EPYC)."]}